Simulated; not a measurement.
{"material": "amorphous SiO₂/largely crystalline HfO₂ with an oxide layer of 50% Be and 50% Ce", "family": "dipole layers between amorphous silica and largely crystalline hafnia", "design": {"dopant": "Be", "codopant": "Ce", "share": 50}, "added_cations_1e14_per_cm2": {"Be": 3.63, "Ce": 3.63}, "method": "Learned potentials made this structure. NEP89 quenched the two films, and PET-MAD relaxed them, and then, with every mass set to 25 u, melted the middle of the stack at 5000 K, held it at 3200 K for 4.5 ps, cooled it to 1400 K in 9 ps and then to 100 K, and relaxed it. r²SCAN at 500 eV (PAW, Γ point, dipole correction) then relaxed it for up to 12 steps, towards 0.12 eV/Å. Atoms tagged 0 stayed where the potentials put them, and those tagged 2 moved as one body. The undoped stacks' and crystalline oxides' values were calculated beforehand in the DFT code, with the same PAW files. A threshold shift is the vacuum step of a blank, which is the same stack with a layer of HfO₂, less this stack's.", "check_against_measurements": "This method missed its check: for six elements, differences between mean shifts were 0.32 V off, where 0.25 was allowed and predicting no change gives 0.44. That supports a large change's direction, and not its size. The other quantities are unchecked. No measured shift was compared for Be. No measured shift was compared for Ce.", "limits": "There is no silicon channel, gate metal or fixed charge, and the layer was put at the interface by hand. The potentials have no explicit long-range electrostatics. PET-MAD's energies favour large dipoles more than r²SCAN's do, so it probably exaggerates differences between layers. The slab's free faces can set its gap. The melt's height is fixed by an assumed volume for each oxide, which the added thickness mostly repeats.", "note": "This is one small glass. Its step scatters from glass to glass by 0.6 to 1.2 V, depending on the layer, so only the mean of many is a prediction. A state's shares are as the DFT code divides it among the atoms, and another division would give other shares.", "zero_of_the_shifts": "The blank only adds HfO₂ to HfO₂, which should shift nothing, yet its vacuum step lies 0.26 ± 0.05 V from that of the stack with no layer, for an unknown cause. So the zero of these shifts is unsure by about that much, and those from the blank were mostly more negative than the measured ones.", "threshold_shift_of_all_cells_V": {"mean": -0.338, "standard_error": 0.061, "cells": 125, "mean_from_the_stack_with_no_layer": -0.088}, "r2SCAN": {"vacuum_step_hafnia_less_silica_eV": -1.937, "slab_gap_eV": 1.462, "highest_filled_state_shares": {"O": 0.94, "Si": 0.03, "Hf": 0.0, "Ce": 0.01, "Be": 0.02}, "lowest_empty_state_shares": {"O": 0.05, "Si": 0.0, "Hf": 0.0, "Ce": 0.95, "Be": 0.0}, "threshold_shift_V": 0.235, "largest_force_left_eV_per_angstrom": 0.49, "dopants": {"Be": {"effective_coordination_number": 3.03, "oxygen_bond_angstrom": 1.56, "share_of_its_oxygens_on_Si": 0.69, "share_of_its_oxygens_on_Hf": 0.31}, "Ce": {"effective_coordination_number": 5.42, "oxygen_bond_angstrom": 2.281, "share_of_its_oxygens_on_Si": 0.3, "share_of_its_oxygens_on_Hf": 0.74}}, "Si_O_Si_bridges": 42, "oxygens_on_one_Si": 12, "O_O_bonds": 0}, "structure_from_the_learned_potentials": {"cell_angstrom": [10.5, 10.5, 28.0], "elements": "O O O O O Si Si Si Si O Si Si O O O O O O O O Si Si O O Si Si O O O O Si O O Si Si O O Si O O Si Si Si Si O Si O O O O O O Si Si O O O Si O O O O O Si O O O O O Si O O Hf O Hf Hf Hf Hf O O O O O O O O O O O Hf O O O O O O O O O O O O O O Hf Hf Hf O O O O O Hf Hf Hf O O O O O Hf Hf Hf Hf Hf Hf O Hf O Hf Hf O O O O O Hf Hf O O Hf O O O Ce O O O O Be Be Ce Be O O O O O O Ce O Be O Ce", "tags": "01101001111001001110010101100011110000111111101110000111000000000011100122111121112121122122212112121221121221212121121212212222112211112122211211111111111111111111", "positions_angstrom": [[1.5, 6.109, 8.361], [10.469, 5.186, 14.637], [7.319, 0.055, 14.322], [9.453, 1.032, 5.034], [9.04, 2.17, 14.2], [4.208, 8.184, 6.039], [9.647, 2.476, 5.829], [8.599, 0.754, 13.534], [2.146, 8.761, 10.847], [3.451, 9.659, 10.334], [7.367, 3.917, 9.286], [3.072, 6.487, 8.228], [7.533, 4.379, 7.73], [9.401, 3.245, 19.241], [8.498, 3.562, 5.416], [2.8, 2.696, 7.353], [1.939, 1.679, 9.504], [1.59, 2.766, 11.976], [5.052, 5.737, 11.942], [9.347, 2.106, 7.392], [7.524, 4.675, 6.144], [9.98, 5.111, 10.438], [7.769, 8.031, 7.473], [0.551, 4.039, 9.831], [6.704, 9.218, 7.503], [0.41, 7.24, 8.68], [10.298, 5.335, 12.001], [3.265, 4.152, 5.269], [8.193, 6.123, 5.76], [9.105, 8.671, 5.233], [0.976, 2.591, 10.472], [3.978, 2.665, 11.306], [9.066, 0.231, 9.512], [5.264, 1.908, 11.95], [9.963, 10.041, 5.546], [0.976, 9.902, 5.026], [5.645, 8.907, 6.318], [2.952, 1.328, 8.218], [5.574, 0.68, 10.889], [2.695, 4.987, 11.295], [9.723, 5.918, 13.377], [3.682, 6.258, 11.17], [8.633, 1.402, 10.554], [2.94, 3.626, 12.127], [9.942, 6.59, 9.778], [2.338, 2.895, 5.797], [8.057, 0.938, 11.991], [3.875, 6.628, 9.62], [5.933, 4.343, 9.795], [3.351, 7.867, 7.392], [0.69, 3.065, 5.664], [9.98, 10.101, 7.168], [4.397, 5.188, 5.907], [4.853, 10.273, 9.723], [5.876, 9.239, 8.97], [8.74, 6.683, 15.916], [5.934, 4.643, 5.704], [2.359, 10.478, 5.641], [3.961, 5.355, 7.475], [3.424, 9.337, 5.219], [2.252, 0.192, 7.273], [2.692, 1.472, 5.047], [4.458, 0.77, 8.482], [8.807, 7.499, 6.366], [10.143, 7.243, 7.229], [4.354, 6.725, 5.292], [1.298, 8.391, 9.447], [8.475, 4.613, 10.241], [7.657, 2.325, 9.634], [9.003, 0.622, 7.949], [7.481, 0.161, 7.52], [2.883, 7.555, 11.72], [4.004, 5.006, 22.545], [5.154, 3.255, 22.97], [8.268, 8.527, 18.806], [5.528, 10.224, 17.602], [0.352, 3.167, 17.833], [8.758, 3.936, 15.062], [10.404, 3.265, 22.974], [1.562, 8.452, 17.341], [4.4, 1.43, 17.348], [4.167, 3.44, 18.795], [2.712, 3.263, 22.921], [1.656, 3.297, 19.389], [5.474, 5.007, 21.156], [6.927, 1.423, 17.343], [9.358, 6.719, 18.642], [5.473, 8.508, 21.153], [10.4, 10.264, 22.969], [5.541, 6.841, 17.48], [7.958, 10.262, 22.919], [8.0, 8.512, 20.962], [5.475, 1.51, 21.151], [3.88, 5.72, 16.979], [2.709, 10.26, 22.916], [9.776, 1.531, 17.286], [6.169, 3.268, 12.275], [2.753, 1.515, 20.961], [5.907, 6.636, 15.314], [2.751, 8.514, 20.957], [10.057, 2.008, 10.912], [5.151, 10.259, 22.966], [5.149, 6.757, 22.968], [8.183, 5.289, 13.635], [5.734, 3.114, 17.377], [1.339, 10.265, 21.443], [3.099, 1.595, 18.921], [8.002, 5.011, 20.964], [10.4, 6.761, 22.97], [9.636, 10.022, 13.68], [7.957, 6.765, 22.919], [3.463, 3.904, 13.616], [6.592, 3.259, 21.444], [8.306, 1.437, 18.837], [1.342, 3.265, 21.445], [1.619, 10.329, 19.192], [9.778, 7.552, 13.418], [8.004, 1.514, 20.963], [9.448, 10.172, 18.954], [7.961, 3.262, 22.921], [2.992, 5.173, 18.872], [4.002, 8.508, 22.542], [9.252, 8.512, 22.547], [8.129, 4.955, 18.838], [6.588, 6.759, 21.445], [9.255, 5.011, 22.548], [2.708, 6.764, 22.912], [4.007, 1.508, 22.545], [1.617, 6.687, 19.25], [0.55, 10.321, 17.393], [6.59, 10.26, 21.444], [0.223, 8.514, 21.157], [4.214, 6.776, 19.182], [5.023, 10.411, 15.546], [4.173, 3.47, 15.932], [6.809, 3.601, 15.473], [9.256, 1.514, 22.548], [2.976, 8.477, 18.839], [0.225, 1.518, 21.158], [2.753, 5.009, 20.959], [1.337, 6.763, 21.441], [6.908, 6.851, 19.271], [4.382, 8.533, 17.355], [0.223, 5.013, 21.155], [5.509, 4.896, 14.22], [9.616, 8.905, 16.729], [4.133, 10.267, 19.138], [6.555, 5.016, 17.585], [1.054, 9.322, 11.874], [5.742, 4.438, 11.262], [5.829, 0.377, 14.357], [0.202, 6.723, 16.934], [3.147, 4.538, 16.36], [1.721, 4.628, 17.098], [6.894, 10.198, 19.283], [9.369, 4.403, 17.018], [6.887, 3.177, 19.26], [6.959, 8.577, 17.2], [1.741, 0.046, 15.552], [8.124, 8.371, 15.116], [1.815, 1.732, 17.352], [10.465, 8.976, 12.87], [4.952, 1.196, 13.39], [3.232, 1.307, 15.312]]}, "structure_after_r2SCAN": {"cell_angstrom": [10.5, 10.5, 28.0], "elements": "O O O O O Si Si Si Si O Si Si O O O O O O O O Si Si O O Si Si O O O O Si O O Si Si O O Si O O Si Si Si Si O Si O O O O O O Si Si O O O Si O O O O O Si O O O O O Si O O Hf O Hf Hf Hf Hf O O O O O O O O O O O Hf O O O O O O O O O O O O O O Hf Hf Hf O O O O O Hf Hf Hf O O O O O Hf Hf Hf Hf Hf Hf O Hf O Hf Hf O O O O O Hf Hf O O Hf O O O Ce O O O O Be Be Ce Be O O O O O O Ce O Be O Ce", "tags": "01101001111001001110010101100011110000111111101110000111000000000011100122111121112121122122212112121221121221212121121212212222112211112122211211111111111111111111", "positions_angstrom": [[1.5, 6.109, 8.361], [10.665, 5.004, 14.412], [7.521, -0.261, 14.24], [9.453, 1.032, 5.034], [9.124, 2.026, 14.09], [4.208, 8.184, 6.039], [9.647, 2.476, 5.829], [8.725, 0.572, 13.472], [2.221, 8.695, 10.841], [3.518, 9.579, 10.329], [7.38, 3.859, 9.266], [3.072, 6.487, 8.228], [7.533, 4.379, 7.73], [9.548, 2.695, 18.817], [8.498, 3.562, 5.416], [2.8, 2.696, 7.353], [2.021, 1.691, 9.564], [1.404, 2.91, 11.993], [5.12, 5.707, 11.907], [9.347, 2.106, 7.392], [7.524, 4.675, 6.144], [9.996, 5.075, 10.297], [7.769, 8.031, 7.473], [0.532, 3.984, 9.668], [6.704, 9.218, 7.503], [0.405, 7.242, 8.666], [10.57, 5.356, 11.779], [3.265, 4.152, 5.269], [8.193, 6.123, 5.76], [9.105, 8.671, 5.233], [0.971, 2.606, 10.435], [3.789, 2.449, 11.936], [9.073, 0.165, 9.495], [5.28, 1.827, 12.042], [9.963, 10.041, 5.546], [0.976, 9.902, 5.026], [5.645, 8.907, 6.318], [2.952, 1.328, 8.218], [5.516, 0.734, 10.854], [2.871, 4.832, 11.194], [9.968, 5.817, 13.173], [3.74, 6.183, 11.121], [8.651, 1.333, 10.533], [2.77, 3.671, 12.308], [9.868, 6.557, 9.672], [2.338, 2.895, 5.797], [8.1, 0.817, 11.962], [3.905, 6.625, 9.598], [5.928, 4.246, 9.77], [3.351, 7.867, 7.392], [0.69, 3.065, 5.664], [9.98, 10.101, 7.168], [4.397, 5.188, 5.907], [4.865, 10.263, 9.7], [5.9, 9.236, 8.977], [8.716, 6.128, 15.661], [5.934, 4.643, 5.704], [2.359, 10.478, 5.641], [3.961, 5.355, 7.475], [3.424, 9.337, 5.219], [2.252, 0.192, 7.273], [2.692, 1.472, 5.047], [4.458, 0.77, 8.482], [8.807, 7.499, 6.366], [10.143, 7.243, 7.229], [4.354, 6.725, 5.292], [1.292, 8.355, 9.493], [8.482, 4.558, 10.243], [7.675, 2.27, 9.622], [9.003, 0.622, 7.949], [7.481, 0.161, 7.52], [2.906, 7.438, 11.704], [4.16, 4.441, 22.13], [5.31, 2.69, 22.555], [8.45, 7.984, 18.425], [5.645, 9.662, 17.274], [0.464, 2.603, 17.388], [8.765, 3.861, 14.748], [10.56, 2.7, 22.559], [1.663, 7.876, 16.97], [4.495, 0.827, 16.955], [4.296, 2.867, 18.359], [2.868, 2.698, 22.505], [1.779, 2.73, 18.947], [5.63, 4.442, 20.741], [7.0, 0.924, 16.917], [9.509, 6.162, 18.303], [5.629, 7.943, 20.738], [10.556, 9.699, 22.554], [5.71, 6.312, 17.138], [8.114, 9.697, 22.504], [8.156, 7.947, 20.547], [5.631, 0.945, 20.736], [4.2, 5.054, 16.27], [2.865, 9.695, 22.501], [9.877, 0.962, 16.907], [6.128, 3.233, 12.215], [2.909, 0.95, 20.546], [6.151, 6.443, 14.988], [2.907, 7.949, 20.542], [10.073, 1.96, 10.841], [5.307, 9.694, 22.551], [5.304, 6.192, 22.553], [8.418, 5.237, 13.272], [5.794, 2.588, 16.916], [1.495, 9.7, 21.028], [3.197, 1.005, 18.503], [8.158, 4.446, 20.549], [10.556, 6.196, 22.555], [9.843, 9.947, 13.611], [8.113, 6.2, 22.504], [3.058, 4.323, 13.786], [6.748, 2.694, 21.029], [8.4, 0.912, 18.425], [1.498, 2.7, 21.03], [1.754, 9.77, 18.778], [10.052, 7.436, 13.392], [8.16, 0.949, 20.548], [9.582, 9.648, 18.615], [8.117, 2.697, 22.506], [3.098, 4.538, 18.405], [4.158, 7.943, 22.127], [9.408, 7.946, 22.132], [8.276, 4.403, 18.453], [6.744, 6.193, 21.03], [9.411, 4.446, 22.133], [2.864, 6.198, 22.497], [4.163, 0.943, 22.13], [1.759, 6.092, 18.821], [0.627, 9.761, 17.025], [6.746, 9.695, 21.029], [0.379, 7.949, 20.742], [4.315, 6.117, 18.669], [5.142, 9.722, 15.188], [4.176, 2.746, 15.453], [6.819, 3.359, 15.066], [9.412, 0.949, 22.133], [3.082, 7.892, 18.438], [0.381, 0.952, 20.742], [2.909, 4.444, 20.544], [1.493, 6.198, 21.026], [7.036, 6.322, 18.871], [4.499, 7.963, 17.008], [0.379, 4.448, 20.74], [5.39, 4.724, 14.13], [9.675, 8.319, 16.457], [4.249, 9.695, 18.779], [6.681, 4.466, 17.238], [1.26, 9.331, 11.935], [5.807, 4.424, 11.224], [6.039, -0.025, 14.228], [0.323, 6.18, 16.558], [3.164, 3.979, 15.63], [1.868, 4.106, 16.663], [7.033, 9.682, 18.885], [9.522, 3.93, 16.659], [7.025, 2.616, 18.849], [7.072, 8.067, 16.88], [1.783, -0.644, 15.219], [8.141, 7.91, 14.84], [1.911, 1.143, 16.924], [10.703, 8.911, 12.922], [5.258, 0.992, 13.425], [3.34, 0.567, 14.958]]}, "run_times": ["melt and quench of 2 cells with the learned potential PET-MAD, 64 runs (164 atoms): 2,115 to 5,025 s each on 4 vCPUs (AMD EPYC, Intel Xeon).", "r²SCAN relaxation, 128 runs (164 atoms): 393 to 2,494 s each on 16 vCPUs (AMD EPYC, Intel Xeon).", "HSE06 single point, 4 runs (164 atoms): 397 to 763 s each on 16 vCPUs (AMD EPYC)."]}